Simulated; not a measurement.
{"formula": "NaAlTeS", "space_group": "Cc", "property": "relaxed structure and formation energy", "method": {"name": "r²SCAN+rVV10", "program": "dft"}, "notes": ["A learned potential took the relaxation's first steps, and DFT finished it. No distortion of lower symmetry was looked for, except any that an order of spins or orbitals brings, so the crystal may be unstable against one.", "The values with spin–orbit coupling rest on a further run, with no atom moved. All the others leave it out.", "The hull is built from a list of measured and predicted phases of these elements, in the same method. Most of those were relaxed by a learned potential and then loosely by DFT, which in a few left the potential's cell as it was.", "The formation energy is relative to bcc Na, fcc Al, trigonal Te and orthorhombic S₈.", "Our list of phases has no other structure of this formula, so none was compared.", "The gap in r²SCAN+rVV10 is typically 20 to 30% too narrow, by our tests."], "structure": {"cell": {"a": 9.289, "b": 9.809, "c": 6.311, "beta": 131.45}, "sites": [["Na", "4a", 0, 0.1434, 0], ["Al", "4a", 0.0272, 0.3913, 0.4533], ["Te", "4a", 0.1652, 0.152, 0.6925], ["S", "4a", 0.1122, 0.4122, 0.1933]], "relaxed_in": "r²SCAN+rVV10", "before_relaxation": {"source": "a calculated one from the Open Quantum Materials Database", "space_group": "Cc", "cell": {"a": 9.439, "b": 9.553, "c": 6.555, "beta": 130.16}, "sites": [["Na", "4a", 0, 0.1466, 0], ["Al", "4a", 0.0467, 0.3902, 0.4957], ["Te", "4a", 0.1913, 0.1497, 0.7441], ["S", "4a", 0.1299, 0.4119, 0.2403]]}}, "values": {"formation_energy_eV_per_atom": -1.101, "energy_above_hull_meV_per_atom": 14, "cohesive_energy_eV_per_atom": 3.72, "band_gap_eV": 3.34, "gap_is_direct": false, "least_direct_gap_eV": 3.44, "density_g_per_cm3": 3.23, "volume_Å3_per_atom": 26.94, "magnetic_order": "none", "formation_energy_with_spin_orbit_eV_per_atom": -1.097, "band_gap_with_spin_orbit_eV": 3.26, "least_direct_gap_with_spin_orbit_eV": 3.35, "dimensions_of_bonding": 3, "is_polar": true, "nearest_neighbours_Å": {"Al–S": 2.25, "Al–Te": 2.62, "Na–S": 2.79}, "neighbours": {"Na": "2 S at 2.79 and 2.80 Å (115° apart) and 3 Te (1 at 3.12, 1 at 3.17 and 1 at 3.55 Å) [NaS₂Te₃ square pyramid]", "Al": "2 S at 2.25 Å (106° apart) and 2 Te at 2.62 Å [AlS₂Te₂ tetrahedron, angles 99 to 124°]", "Te": "2 Al at 2.62 Å (116° apart) and 3 Na (1 at 3.12, 1 at 3.17 and 1 at 3.55 Å)", "S": "2 Al at 2.25 Å (116° apart) and 2 Na at 2.79 and 2.80 Å"}, "shortest_distances_of_other_pairs_Å": {"Na–Al": 3.63, "Al–Al": 3.81}, "lowest_mixture_of_other_formulas": [{"formula": "NaAlS2", "space_group": "C2/c", "share_of_atoms": 0.5, "formation_energy_eV_per_atom": -1.419, "structure_is_from": "our own calculations"}, {"formula": "NaAlTe2", "space_group": "I4/mcm", "share_of_atoms": 0.5, "formation_energy_eV_per_atom": -0.811, "structure_is_from": "the Materials Project"}], "energy_above_that_mixture_meV_per_atom": 14}, "notes_on_the_results": {"notes": ["Through its 3 Te and 2 S, Na shares edges with 2 Na and 1 Al, and corners with 4 Na (Na–S/Te–Na 93 to 140°) and 8 Al. Through its 2 Te and 2 S, Al shares an edge with 1 Na, and corners with 8 Na and 4 Al (Al–S/Te–Al 116°).", "No moments survive from a start with parallel spins.", "The band gap is indirect, from the zone-boundary point k = (0, 1, 0) to Γ. The least direct gap lies at Γ. Here k is in the reciprocal axes of the conventional cell."], "on_the_method": {"known_error": "On compounds with a large volume per atom in our tests, it missed measured formation enthalpies by 0.06 eV per atom and volumes by 1.7% on average. Its competing phases and elements may have used any of our builds. Put on one zero, their energies agreed within 0.13 meV per atom in nine of ten, but about one magnetic run in fifty ended in another state."}}, "run_times": {"relaxation_and_ground_state": ["The learned potential PET-MAD, first guess at the structure, which DFT may not use (8 atoms): 14 s on 4 vCPUs (Intel Xeon).", "r²SCAN+rVV10 single point, 3 runs (8 atoms): from 8 s (32 k-points) to 21 s (180 k-points) on 4 vCPUs (Intel Xeon), summing to 49 s.", "r²SCAN+rVV10 relaxation (8 atoms, 48 k-points, 6 steps): 21 s on 4 vCPUs (Intel Xeon).", "r²SCAN+rVV10 single point with band energies (8 atoms, 48 k-points, bands at 96 k-points): 5 s on 16 vCPUs (AMD EPYC).", "r²SCAN+rVV10 single point with band energies (8 atoms, 48 k-points, bands at 42 k-points): 21 s on 4 vCPUs (Intel Xeon).", "r²SCAN+rVV10+SOC single point with band energies (8 atoms, 32 k-points, bands at 11 k-points): 5 s on 16 vCPUs (AMD EPYC).", "Together these used 9.7 vCPU-minutes."]}}